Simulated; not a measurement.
{"formula": "C2H8Cl2MnN4O2", "space_group": "Iba2", "property": "electric field gradients and quadrupole couplings", "method": {"name": "r²SCAN+rVV10", "program": "dft", "known_error": "In our tests on 74 crystals, none a known magnet or with a U, 83 quadrupole couplings lay typically 10% from the measured ones, but small ones can be far off, and in four salts with nearly degenerate d orbitals Fe's Mössbauer splittings were mostly 1.6 to 3 times too large."}, "notes": ["The gradients are for atoms at rest. Vzz is the tensor's principal value of largest size. A coupling is the size of eQVzz/h, for the isotope's tabulated quadrupole moment Q (Stone, IAEA, INDC(NDS)-0833, 2021). A site's number counts its element's sites in the structure's order.", "The gradients are those of the magnetic state, whose order, uneven filling of the orbitals or slight distortion can give a site a gradient or an asymmetry that the structure's symmetry forbids. Where it makes a site's atoms differ, the largest is given. An NQR line leaves out the hyperfine field of that order, which would split it.", "Our tests had no ²H, and no ¹⁴N in a molecule. Where water or a CH₃, NH₃ or NH₄ group turns, a measured coupling is an average, and can be far smaller.", "The remaining notes are on the crystal's structure and ground state.", "Without a U, the gap in r²SCAN+rVV10 of a compound with moments on an open d shell can be several times too narrow.", "r²SCAN+rVV10 can choose the wrong magnetic order, or give one to a crystal that really has none."], "structure": {"cell": {"a": 8.901, "b": 12.64, "c": 7.122}, "sites": [["Mn", "4a", 0, 0, 0.0004], ["C", "8c", 0.0717, 0.2411, 0.0105], ["O", "8c", 0.0207, 0.165, 0.5097], ["N", "8c", 0.0352, 0.3323, 0.0955], ["N", "8c", 0.2034, 0.2344, 0.9213], ["H", "8c", 0.0645, 0.3377, 0.6622], ["H", "8c", 0.1064, 0.3947, 0.0983], ["H", "8c", 0.2294, 0.1629, 0.866], ["H", "8c", 0.2117, 0.2133, 0.4453], ["Cl", "8c", 0.2076, 0.0108, 0.2486]], "relaxed_in": "r²SCAN+rVV10", "starting_structure": "a measured one from the Crystallography Open Database"}, "values": {"sites": {"Mn": {"Vzz_1e21_V_per_m2": -5.29, "asymmetry": 0.07, "isotope": "55Mn", "quadrupole_coupling_size_MHz": 42.2, "highest_NQR_line_MHz": 12.6}, "C": {"Vzz_1e21_V_per_m2": 2.78, "asymmetry": 0.13}, "O": {"Vzz_1e21_V_per_m2": 13.0, "asymmetry": 0.75, "isotope": "17O", "quadrupole_coupling_size_MHz": 8.05, "highest_NQR_line_MHz": 2.22}, "N1": {"Vzz_1e21_V_per_m2": -8.55, "asymmetry": 0.22, "isotope": "14N", "quadrupole_coupling_size_MHz": 4.23, "highest_NQR_line_MHz": 3.4}, "N2": {"Vzz_1e21_V_per_m2": -7.55, "asymmetry": 0.35, "isotope": "14N", "quadrupole_coupling_size_MHz": 3.73, "highest_NQR_line_MHz": 3.13}, "H1": {"Vzz_1e21_V_per_m2": 3.63, "asymmetry": 0.17, "isotope": "2H", "quadrupole_coupling_size_MHz": 0.251, "highest_NQR_line_MHz": 0.199}, "H2": {"Vzz_1e21_V_per_m2": 3.52, "asymmetry": 0.19, "isotope": "2H", "quadrupole_coupling_size_MHz": 0.243, "highest_NQR_line_MHz": 0.194}, "H3": {"Vzz_1e21_V_per_m2": 3.46, "asymmetry": 0.18, "isotope": "2H", "quadrupole_coupling_size_MHz": 0.239, "highest_NQR_line_MHz": 0.19}, "H4": {"Vzz_1e21_V_per_m2": 3.15, "asymmetry": 0.2, "isotope": "2H", "quadrupole_coupling_size_MHz": 0.218, "highest_NQR_line_MHz": 0.174}, "Cl": {"Vzz_1e21_V_per_m2": -4.71, "asymmetry": 0.48, "Vzz_axis": "at 25° to the line to its nearest atom, an H", "isotope": "35Cl", "quadrupole_coupling_size_MHz": 9.3, "highest_NQR_line_MHz": 4.83}}}, "ground_state": {"method": "r²SCAN+rVV10", "program": "dft", "energy_above_hull_meV_per_atom": 25, "magnetic_order": "antiferromagnetic"}, "notes_on_the_results": {"notes": ["By Löwdin's projections, Cl's p orbital along the axis of Vzz holds 1.92 electrons, and the two across it 1.87 each on average. These counts move charge from anions to cations, so they compare only between sites with like neighbours, and to about 0.03 electron. In our tests an imbalance of under 0.2 electron followed the gradient poorly.", "The remaining notes are on the crystal's structure and ground state.", "Its volume ends 5% smaller than in the measured structure from which it began. The calculation leaves out thermal and zero-point expansion."]}, "run_times": {"this_property": ["r²SCAN+rVV10 single point with electric field gradients (38 atoms, 128 k-points, spin-polarised): 71 s on 16 vCPUs (AMD EPYC).", "r²SCAN+rVV10 single point (38 atoms, 128 k-points, spin-polarised): 80 s on 16 vCPUs (AMD EPYC).", "Together these used 40 vCPU-minutes."]}}